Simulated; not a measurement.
{"series": "Permittivity and gap: anatase TiO₂ with n times 1 P for Ti and 1 N for O, in the lowest arrangement found, stress-free", "what_changes": "the share", "about": "These values are gathered from the members' own records, and the series may have further members that aren't given here. A pair of members is compared in the methods that have both. The methods disagree on it if two put it in opposite orders, each by more than any stated margin, and it's otherwise too close to tell if one is within that margin. Signs are counted likewise. A percentage is null where the mean size is within the margin. Agreement between methods doesn't show that they're right.", "quantities": [{"quantity": "1000 over the mean static permittivity", "methods_and_checks": [{"for": ["n = 0"], "about": "DFT in VASP at 0 K, in small ordered cells, from structures that the learned potential PET-MAD proposed. Each functional has its own relaxations. A ferroelectric cell's permittivity is that of one frozen domain. So a dopant or strain that makes it more polar can lower it here, and yet raise it at room temperature, by bringing the Curie point nearer. No such permittivity has a check against measurements. Of the checks against measurements that bear on such cells, r²SCAN+rVV10 passed 1 and missed 2, as the members' records say."}, {"for": ["n = 1 in 16 formula units, Ti₁₅PO₃₁N", "n = 1 in 8 formula units, Ti₇PO₁₅N", "n = 2 in 8 formula units, Ti₆P₂O₁₄N₂"], "about": "DFT in VASP at 0 K, in small ordered cells, from structures that the learned potential PET-MAD proposed. Each functional has its own relaxations. A ferroelectric cell's permittivity is that of one frozen domain. So a dopant or strain that makes it more polar can lower it here, and yet raise it at room temperature, by bringing the Curie point nearer. No such permittivity has a check against measurements. Of the checks against measurements that bear on such cells, r²SCAN+rVV10 passed 1 and missed 3, as the members' records say. It missed the check of changes with doping and alloying. A doped cell is one arrangement in one shape of cell, either of which can decide the sign of a change."}], "members": [{"member": "n = 0", "r²SCAN+rVV10": 21.0, "PBEsol": 19.3, "LDA": 22.4}, {"member": "n = 1 in 16 formula units, Ti₁₅PO₃₁N", "note": "By formal charges, its ions' shifts give a polarisation in µC/cm² of 10.4 in r²SCAN+rVV10, 10.2 in PBEsol and 10.3 in the LDA. Its own record lists a doubt.", "r²SCAN+rVV10": 24.0, "PBEsol": 22.1, "LDA": 26.3}, {"member": "n = 1 in 8 formula units, Ti₇PO₁₅N", "note": "By formal charges, its ions' shifts give a polarisation in µC/cm² of 20.1 in r²SCAN+rVV10, 19.4 in PBEsol and 20.4 in the LDA. Its own record lists a doubt.", "r²SCAN+rVV10": 24.9, "PBEsol": 23.7, "LDA": 26.7}, {"member": "n = 2 in 8 formula units, Ti₆P₂O₁₄N₂", "note": "As the cell repeats, its added P atoms form endless sheets of sites under 4 Å apart. By formal charges, its ions' shifts give a polarisation in µC/cm² of 22.6 in r²SCAN+rVV10, 22.3 in PBEsol and 23.1 in the LDA. Its own record lists a doubt.", "r²SCAN+rVV10": 42.7, "PBEsol": 41.2, "LDA": 44.6}], "agreement": {"margin": 0.5, "all methods": {"on_each_member's_sign": {"agree": 4, "disagree": 0}, "on_each_pair's_order": {"agree": 5, "disagree": 0, "too_close_to_tell": 1}}, "PBEsol against r²SCAN+rVV10": {"on_each_member's_sign": {"agree": 4, "disagree": 0}, "on_each_pair's_order": {"agree": 6, "disagree": 0}, "mean_difference": -1.57, "mean_absolute_difference_as_percent_of_the_mean_size": 5.6, "mean_absolute_difference_in_changes_between_members_as_percent_of_their_mean_size": 3.5}, "LDA against r²SCAN+rVV10": {"on_each_member's_sign": {"agree": 4, "disagree": 0}, "on_each_pair's_order": {"agree": 5, "disagree": 0, "too_close_to_tell": 1}, "mean_difference": 1.85, "mean_absolute_difference_as_percent_of_the_mean_size": 6.6, "mean_absolute_difference_in_changes_between_members_as_percent_of_their_mean_size": 4.2}}}, {"quantity": "the permittivity between fields of ±1 MV/cm along the most polarisable axis", "methods_and_checks": [{"for": ["n = 0"], "about": "DFT in VASP at 0 K, in small ordered cells, from structures that the learned potential PET-MAD proposed. Each functional has its own relaxations. Of the checks against measurements that bear on such cells, r²SCAN+rVV10 passed none and missed 1, as the members' records say."}, {"for": ["n = 1 in 16 formula units, Ti₁₅PO₃₁N", "n = 1 in 8 formula units, Ti₇PO₁₅N", "n = 2 in 8 formula units, Ti₆P₂O₁₄N₂"], "about": "DFT in VASP at 0 K, in small ordered cells, from structures that the learned potential PET-MAD proposed. Each functional has its own relaxations. Of the checks against measurements that bear on such cells, r²SCAN+rVV10 passed none and missed 1, as the members' records say. A doped cell is one arrangement in one shape of cell, either of which can decide the sign of a change."}], "members": [{"member": "n = 0", "r²SCAN+rVV10": 57.3, "PBEsol": 62.6, "LDA": 53.1}, {"member": "n = 1 in 16 formula units, Ti₁₅PO₃₁N", "note": "Its own record lists a doubt.", "r²SCAN+rVV10": 51.0, "PBEsol": 54.9, "LDA": 44.6}, {"member": "n = 1 in 8 formula units, Ti₇PO₁₅N", "note": "Its own record lists a doubt.", "r²SCAN+rVV10": 62.5, "PBEsol": 68.0, "LDA": 48.6}, {"member": "n = 2 in 8 formula units, Ti₆P₂O₁₄N₂", "note": "As the cell repeats, its added P atoms form endless sheets of sites under 4 Å apart. Its own record lists a doubt.", "r²SCAN+rVV10": 27.1, "PBEsol": 28.2, "LDA": 26.0}], "agreement": {"margin": 1.6, "all methods": {"on_each_member's_sign": {"agree": 4, "disagree": 0}, "on_each_pair's_order": {"agree": 5, "disagree": 1}}, "PBEsol against r²SCAN+rVV10": {"on_each_member's_sign": {"agree": 4, "disagree": 0}, "on_each_pair's_order": {"agree": 6, "disagree": 0}, "mean_difference": 3.95, "mean_absolute_difference_as_percent_of_the_mean_size": 8.0, "mean_absolute_difference_in_changes_between_members_as_percent_of_their_mean_size": 13.0}, "LDA against r²SCAN+rVV10": {"on_each_member's_sign": {"agree": 4, "disagree": 0}, "on_each_pair's_order": {"agree": 5, "disagree": 1}, "mean_difference": -6.4, "mean_absolute_difference_as_percent_of_the_mean_size": 12.9, "mean_absolute_difference_in_changes_between_members_as_percent_of_their_mean_size": 36.1}}}, {"quantity": "the gap, in eV", "methods_and_checks": [{"for": ["n = 0"], "about": "DFT in VASP at 0 K, in small ordered cells, from structures that the learned potential PET-MAD proposed. Each functional has its own relaxations, but for the hybrids and any G₀W₀, which are on the r²SCAN+rVV10 structures. Of the checks against measurements that bear on such cells, HSE06 passed 1 and missed none, as the members' records say."}, {"for": ["n = 1 in 16 formula units, Ti₁₅PO₃₁N", "n = 1 in 8 formula units, Ti₇PO₁₅N", "n = 2 in 8 formula units, Ti₆P₂O₁₄N₂"], "about": "DFT in VASP at 0 K, in small ordered cells, from structures that the learned potential PET-MAD proposed. Each functional has its own relaxations, but for the hybrids and any G₀W₀, which are on the r²SCAN+rVV10 structures. Of the checks against measurements that bear on such cells, HSE06 passed 1 and missed none, as the members' records say. A doped cell is one arrangement in one shape of cell, either of which can decide the sign of a change."}], "members": [{"member": "n = 0", "r²SCAN+rVV10": 2.55, "PBEsol": 2.14, "LDA": 2.11, "HSE06": 3.69, "dielectric-dependent hybrid": 3.5, "G₀W₀": 3.91}, {"member": "n = 1 in 16 formula units, Ti₁₅PO₃₁N", "note": "Its own record lists a doubt.", "r²SCAN+rVV10": 2.35, "PBEsol": 1.97, "LDA": 1.92, "HSE06": 3.41, "dielectric-dependent hybrid": 3.34}, {"member": "n = 1 in 8 formula units, Ti₇PO₁₅N", "note": "Its own record lists a doubt.", "r²SCAN+rVV10": 2.4, "PBEsol": 2.02, "LDA": 1.98, "HSE06": 3.46, "dielectric-dependent hybrid": 3.45}, {"member": "n = 2 in 8 formula units, Ti₆P₂O₁₄N₂", "note": "As the cell repeats, its added P atoms form endless sheets of sites under 4 Å apart. Its own record lists a doubt.", "r²SCAN+rVV10": 2.19, "PBEsol": 1.84, "LDA": 1.87, "HSE06": 3.3, "dielectric-dependent hybrid": 3.37}], "agreement": {"margin": 0.02, "all methods": {"on_each_member's_sign": {"agree": 4, "disagree": 0}, "on_each_pair's_order": {"agree": 5, "disagree": 1}}, "PBEsol against r²SCAN+rVV10": {"on_each_member's_sign": {"agree": 4, "disagree": 0}, "on_each_pair's_order": {"agree": 6, "disagree": 0}, "mean_difference": -0.38, "mean_absolute_difference_as_percent_of_the_mean_size": 16.0, "mean_absolute_difference_in_changes_between_members_as_percent_of_their_mean_size": 15.9}, "LDA against r²SCAN+rVV10": {"on_each_member's_sign": {"agree": 4, "disagree": 0}, "on_each_pair's_order": {"agree": 6, "disagree": 0}, "mean_difference": -0.402, "mean_absolute_difference_as_percent_of_the_mean_size": 17.0, "mean_absolute_difference_in_changes_between_members_as_percent_of_their_mean_size": 32.7}, "HSE06 against r²SCAN+rVV10": {"on_each_member's_sign": {"agree": 4, "disagree": 0}, "on_each_pair's_order": {"agree": 6, "disagree": 0}, "mean_difference": 1.09, "mean_absolute_difference_as_percent_of_the_mean_size": 46.0, "mean_absolute_difference_in_changes_between_members_as_percent_of_their_mean_size": 25.7}, "dielectric-dependent hybrid against r²SCAN+rVV10": {"on_each_member's_sign": {"agree": 4, "disagree": 0}, "on_each_pair's_order": {"agree": 5, "disagree": 1}, "mean_difference": 1.04, "mean_absolute_difference_as_percent_of_the_mean_size": 43.9, "mean_absolute_difference_in_changes_between_members_as_percent_of_their_mean_size": 66.4}}}]}